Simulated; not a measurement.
{"formula": "HfCoRu2C", "space_group": "P4/mmm", "property": "magnetic ground state among collinear orders", "method": {"name": "r²SCAN", "program": "dft", "known_error": "On metals of V to Ni other than oxides and halides in our tests, it told rightly whether a magnet has a net moment or is an antiferromagnet in 82 of 96, made strong magnets' net moments 14% too large on average, and gave moments to 13 of 22 that have no magnetic order. Its competing phases and elements may have used any of our builds. Put on one zero, their energies agreed within 0.13 meV per atom in nine of ten, but about one magnetic run in fifty ended in another state."}, "notes": ["The moments are spins alone, and a site's is that within a sphere whose radius is about 0.4 of its atom's shortest bond.", "The values with spin–orbit coupling rest on a further run, with no atom moved and the spins started along c. All the others leave it out.", "Moments that are too large can reverse the polarisation's sign, as they do in iron.", "r²SCAN puts the magnetic metals Cr, Fe and Co too low in energy beside many of their compounds, so one that has been made can seem unstable, most of all where that element is among its competing phases.", "In our tests r²SCAN made most magnetic metals' net moments too large, a few by over half. A weak moment can be several times too large, and even a large one may not be real."], "caution": "Some of these results are doubtful; see the notes after them.", "values": {"magnetic_order": "ferromagnetic", "kind_of_order_is_decided_in_this_method": true, "net_moment_μB_per_formula_unit": 1.15, "magnetisation_T": 0.21, "site_moments_μB": {"Hf": -0.09, "Co": 1.06, "Ru": 0.15}, "spin_polarisation_at_fermi_level_percent": -45, "with_spin_orbit": {"sizes_of_spin_moments_μB": {"Co": 1.08, "Ru": 0.15}, "net_spin_moment_μB_per_formula_unit": 1.19}, "without_it_on_the_same_k_points": {"sizes_of_spin_moments_μB": {"Co": 1.09, "Ru": 0.15}, "net_spin_moment_μB_per_formula_unit": 1.19}, "list_of_orders": [{"order": "parallel spins", "energy_meV_per_magnetic_atom": 0}, {"order": "spins opposed in none of the Co–Co pairs at 3.83 Å and 1/4 at 4.07 Å", "energy_meV_per_magnetic_atom": 36}, {"order": "spins opposed in all of the Co–Co pairs at 3.83 Å and half at 4.07 Å", "energy_meV_per_magnetic_atom": 47}, {"order": "spins opposed in none of the Co–Co pairs at 3.83 Å and half at 4.07 Å", "energy_meV_per_magnetic_atom": 58}]}, "structure": {"cell": {"a": 4.071, "c": 3.833}, "sites": [["Hf", "1a", 0, 0, 0], ["Co", "1c", 0.5, 0.5, 0], ["Ru", "2e", 0, 0.5, 0.5], ["C", "1d", 0.5, 0.5, 0.5]], "relaxed_in": "r²SCAN", "starting_structure": "a calculated one from the Alexandria database"}, "ground_state": {"method": "r²SCAN", "program": "dft", "energy_above_hull_meV_per_atom": 131}, "notes_on_the_results": {"notes": ["By their coarse meshes of k-points, the list's energies can be several meV off.", "The polarisation is averaged over about 0.1 eV, and is negative since it favours the minority spin.", "This is the lowest state found from eight collinear starts. The list's distances and energies, per Co, are from rougher runs with fewer k-points, on the structure relaxed from parallel spins. With the two compared states relaxed and with the full k-points, the best other state of short period (spins opposed in all of the pairs at 3.83 Å and half at 4.07 Å) lies 45 meV per Co higher. An order that turns over less often, as with two layers up and two down, or unevenly, as with one spin in four, lies closer to parallel spins, at +36 meV per Co in the rougher runs, but isn't counted as the best other state. The list leaves out further states, from +59 up."]}}